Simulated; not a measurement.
{"formula": "YF3", "space_group": "P-3c1", "property": "quasiparticle band gap", "method": {"name": "G₀W₀ from r²SCAN, without phonons or spin–orbit coupling, but for the values that name the coupling", "program": "dft", "known_error": "In our tests on 11 crystals to which it gave over 7 eV, G₀W₀ from r²SCAN missed the measured band gap by 0.45 eV on average and by up to 0.9, and was too wide in all five oxides and too narrow in three of four fluorides."}, "notes": ["For the gap with spin–orbit coupling, each band edge is moved as the coupling moves it in r²SCAN.", "Excitons absorb light below this gap: in our calculations on halides by 0.1 eV in a network with a narrow gap, as in PbI₂, and by 0.5 to 2.3 eV where the gap is wide or the complexes are separate, as in NaCl, LiF and Cs₂TiBr₆.", "The DFT code gives the quasiparticle levels, and our own scripts extrapolate them in plane waves and k-points and interpolate them onto a denser mesh of k-points.", "Coordinates of k are in the reciprocal axes of the conventional cell.", "The remaining notes are on the crystal's structure and ground state.", "A real form can lie above another if it is made at high pressure or temperature. DFT can also misrank two forms, as r²SCAN puts rutile above anatase, and hcp Co above bcc."], "caution": "Some of these results are doubtful; see the notes after them.", "structure": {"cell": {"a": 6.765, "c": 6.95}, "sites": [["Y", "6f", 0.3458, 0, 0.25], ["F", "2a", 0, 0, 0.25], ["F", "4d", "1/3", "2/3", 0.1822], ["F", "12g", 0.0675, 0.3742, 0.9211]], "relaxed_in": "r²SCAN", "starting_structure": "a calculated one from the Materials Project"}, "values": {"band_gap_eV": 12.07, "gap_type": "direct, or nearly so", "valence_top_at": "Γ", "conduction_bottom_at": "Γ", "least_direct_gap_eV": 12.07, "numerical_error_eV": 0.13, "quasiparticle_weight_at_valence_top": 0.8, "quasiparticle_weight_at_conduction_bottom": 0.86, "gap_between_the_same_states_in_r²SCAN_eV": 8.46, "gap_between_the_same_states_with_bare_exchange_eV": 21.7, "band_gap_with_spin_orbit_eV": 12.06, "least_direct_gap_with_spin_orbit_eV": 12.06}, "ground_state": {"method": "r²SCAN", "program": "dft", "energy_above_hull_meV_per_atom": 27, "band_gap_eV": 8.45, "magnetic_order": "none"}, "notes_on_the_results": {"notes": ["Other k-points, in another valley or along a flat band, lie so near an edge in energy that whether the gap is direct is too close to tell. Taken at face value, the conduction band is 0.01 eV higher at a point near k = (0.17, 0.17, 0) than at Γ.", "On 18 k-points, with the screening and the empty bands cut off at 100 eV, G₀W₀'s gap is an unconverged 11.61 eV. Extrapolating the mesh, from 8 and 18 points, changes that by −0.01 eV. Extrapolating the basis, by runs with harder PAW files and cutoffs of up to 260 eV on a coarser mesh, and by a remainder that is fitted to higher cutoffs in small cells, changes it by +0.47 eV. The numerical error is about ±0.13 eV, mostly from the basis.", "Leaving out phonons usually makes so wide a gap wider than the real one, but G₀W₀ itself can fall short here, and the two errors then partly cancel: against measured gaps with the phonons' narrowing removed, G₀W₀ from r²SCAN was 0.3 eV too narrow in MgO and 0.9 in LiF.", "Spin–orbit coupling changes r²SCAN's gap by under 0.02 eV.", "The remaining notes are on the crystal's structure and ground state.", "The crystal lies 27 meV per atom above another structure of this formula, a measured one (COD 4124705) in space group Pnma."]}, "run_times": {"this_property": ["G₀W₀@r²SCAN quasiparticle energies with their ground state, 2 runs (24 atoms, 2×2×2 k-mesh): 35 s (722 bands, 100 eV screening cutoff) and 79 s (769 bands, 105 eV screening cutoff) on 4 vCPUs (AMD EPYC).", "G₀W₀@r²SCAN quasiparticle energies with their ground state, 2 runs (24 atoms): 28 s (18 k-points, 722 bands, 100 eV screening cutoff) and 49 s (2×2×2 k-mesh, 1,422 bands, 165 eV screening cutoff) on 16 vCPUs (AMD EPYC).", "G₀W₀@r²SCAN quasiparticle energies with their ground state (24 atoms, 2×2×2 k-mesh, 2,719 bands, 260 eV screening cutoff): 2.9 min on 60 vCPUs (Intel Xeon).", "r²SCAN single point with band energies (24 atoms, 48 k-points, bands at 4 k-points): 10 s on 4 vCPUs (AMD EPYC).", "r²SCAN+SOC single point with band energies (24 atoms, 48 k-points, with a search for the band edges over many further k-points): 15 s on 16 vCPUs (AMD EPYC).", "Together these used 3.4 vCPU-hours."]}}